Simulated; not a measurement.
{"formula": "C12H8IN3", "space_group": "P-1", "property": "Bader charges", "method": {"name": "r²SCAN+rVV10, with Bader's analysis of the density", "program": "our DFT code", "known_error": "In our tests on over 100 crystals, our DFT code's and VASP's mean charges of an element differed by 0.01 e in the median, and by about 0.3 e at most, in perchlorates, where our DFT code's match a calculation with all the electrons."}, "notes": ["Sites are numbered by element in the order of the structure's list, and are given only where an element's atoms differ by 0.05 e or more.", "A Bader charge is not an oxidation state: in a salt it's usually smaller, and in an alloy it also counts how the atoms share the space.", "Our own script averages the atoms' charges, and gives any maximum of the density on a bond between two like atoms of a non-metal or metalloid to those atoms.", "The values leave out spin–orbit coupling.", "The remaining notes are on the crystal's structure and ground state.", "r²SCAN makes azides too stable beside N₂. So an azide can seem stable though the real one would release energy by giving off N₂.", "In a crystal of molecules, the gap in r²SCAN+rVV10 was typically 35 to 45% narrower than by G₀W₀ in our tests."], "values": {"mean_charges_e": {"C": -0.07, "H": 0.08, "N": -0.25, "I": 0.87}, "charges_of_unlike_sites_e": {"C1": -0.03, "C2": -0.03, "C3": -0.03, "C4": -0.02, "C5": 0.01, "C6": 0.01, "C7": 0.02, "C8": -0.02, "C9": -0.34, "C10": -0.33, "C11": -0.03, "C12": 0.01}, "mean_basin_volumes_Å3": {"C": 11.0, "H": 6.5, "N": 15.2, "I": 29.2}}, "structure": {"cell": {"a": 7.362, "b": 8.702, "c": 9.807, "alpha": 113.2, "beta": 91.96, "gamma": 111.58}, "sites": [["C", "2i", 0.1634, 0.3512, 0.2681], ["C", "2i", 0.1775, 0.2686, 0.1182], ["C", "2i", 0.1868, 0.5333, 0.335], ["C", "2i", 0.2115, 0.1156, 0.7846], ["C", "2i", 0.2155, 0.3673, 0.0313], ["C", "2i", 0.227, 0.6356, 0.2519], ["C", "2i", 0.2308, 0.2945, 0.8728], ["C", "2i", 0.2301, 0.0614, 0.6347], ["C", "2i", 0.2408, 0.5505, 0.1028], ["C", "2i", 0.2703, 0.4131, 0.8036], ["C", "2i", 0.2674, 0.1829, 0.569], ["C", "2i", 0.2887, 0.362, 0.654], ["H", "2i", 0.1325, 0.2718, 0.3331], ["H", "2i", 0.1602, 0.1272, 0.0693], ["H", "2i", 0.1776, 0.5972, 0.4529], ["H", "2i", 0.1829, 0.0189, 0.8334], ["H", "2i", 0.2155, 0.9224, 0.5687], ["H", "2i", 0.2463, 0.7774, 0.3011], ["H", "2i", 0.2794, 0.1372, 0.451], ["H", "2i", 0.3208, 0.4598, 0.6062], ["N", "2i", 0.3097, 0.9827, 0.1926], ["N", "2i", 0.3697, 0.774, 0.7212], ["N", "2i", 0.4706, 0.1037, 0.2353], ["I", "2i", 0.2962, 0.6767, 0.9539]], "relaxed_in": "r²SCAN+rVV10", "starting_structure": "a measured one from the Crystallography Open Database"}, "ground_state": {"method": "r²SCAN+rVV10", "program": "our DFT code", "energy_above_hull_meV_per_atom": 405, "magnetic_order": "none"}, "run_times": {"this_property": ["Our DFT code, r²SCAN+rVV10 single point with Bader charges (48 atoms, 80 k-points): 23 s on 16 vCPUs (AMD EPYC)."]}}